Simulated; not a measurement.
{"formula": "Cs2Rb2OCl2", "space_group": "I4/mmm", "property": "relaxed structure and formation energy", "method": {"name": "r²SCAN+rVV10", "program": "dft"}, "notes": ["A learned potential took the relaxation's first steps, and DFT finished it. No distortion of lower symmetry was looked for, except any that an order of spins or orbitals brings, so the crystal may be unstable against one.", "The hull is built from a list of measured and predicted phases of these elements, in the same method. Most of those were relaxed by a learned potential and then loosely by DFT, which in a few left the potential's cell as it was.", "The formation energy is relative to bcc Cs, bcc Rb, O₂ molecules and Cl₂ molecules.", "The gap in r²SCAN+rVV10 is typically 20 to 30% too narrow, by our tests."], "values": {"formation_energy_eV_per_atom": -1.803, "energy_above_hull_meV_per_atom": 28, "cohesive_energy_eV_per_atom": 3.04, "band_gap_eV": 1.16, "gap_is_direct": true, "least_direct_gap_eV": 1.16, "density_g_per_cm3": 3.52, "volume_Å3_per_atom": 35.24, "magnetic_order": "none", "dimensions_of_bonding": 3, "is_polar": false, "nearest_neighbours_Å": {"Rb–O": 2.68, "Cs–O": 2.73, "Rb–Cl": 3.49}, "neighbours": {"Cs": "1 O at 2.73 Å, 5 Cl (1 at 3.60 and 4 at 3.83 Å) and 4 Rb at 3.82 Å [CsOCl₅ octahedron, uneven bonds, angles 83 to 97°]", "Rb": "2 O at 2.68 Å (180° apart) and 4 Cl at 3.49 Å [RbO₂Cl₄ octahedron, angles 80 to 100°]", "O": "4 Rb at 2.68 Å and 2 Cs at 2.73 Å", "Cl": "4 Rb at 3.49 Å and 5 Cs (1 at 3.60 and 4 at 3.83 Å)"}, "shortest_distances_of_other_pairs_Å": {"Rb–Rb": 3.79}, "lowest_mixture_of_other_formulas": [{"formula": "Rb6OCl4", "space_group": "R-3c", "share_of_atoms": 0.524, "formation_energy_eV_per_atom": -1.976, "structure_is_from": "the Materials Project"}, {"formula": "Cs3OCl", "space_group": "Pnma", "share_of_atoms": 0.476, "formation_energy_eV_per_atom": -1.672, "structure_is_from": "the Materials Project"}], "energy_above_that_mixture_meV_per_atom": 28}, "structure": {"cell": {"a": 5.366, "c": 17.132}, "sites": [["Cs", "4e", 0, 0, 0.1591], ["Rb", "4c", 0, 0.5, 0], ["O", "2a", 0, 0, 0], ["Cl", "4e", 0, 0, 0.3693]], "relaxed_in": "r²SCAN+rVV10", "before_relaxation": {"source": "a calculated one, made by putting other elements into a structure from the Materials Project or the Crystallography Open Database and relaxing it with the learned potential PET-OMat", "space_group": "I4/mmm", "cell": {"a": 5.522, "c": 17.623}, "sites": [["Cs", "4e", 0, 0, 0.1577], ["Rb", "4c", 0, 0.5, 0], ["O", "2a", 0, 0, 0], ["Cl", "4e", 0, 0, 0.3676]]}}, "notes_on_the_results": {"notes": ["Another structure of this formula, one from our own calculations in space group Pbam, lies 19 meV per atom below the crystal. That structure has a formation energy of −1.823 eV per atom and 34.6 Å³ per atom, and is listed with 14 atoms in its primitive cell. On its own mesh of k-points, that structure's gap is 1.9 eV in r²SCAN+rVV10.", "No moments survive from a start with parallel spins.", "The band gap is direct, at Γ."], "on_the_method": {"known_error": "On compounds with a large volume per atom in our tests, it missed measured formation enthalpies by 0.06 eV per atom and volumes by 1.7% on average. Its competing phases and elements may have used any of our builds. Put on one zero, their energies agreed within 0.13 meV per atom in nine of ten, but about one magnetic run in fifty ended in another state."}}, "run_times": {"relaxation_and_ground_state": ["The learned potential PET-MAD, first guess at the structure, which DFT may not use (7 atoms): 11 s on 4 vCPUs (AMD EPYC).", "r²SCAN+rVV10 single point (7 atoms, 36 k-points, spin-polarised): 14 s on 4 vCPUs (Intel Xeon).", "r²SCAN+rVV10 relaxation (7 atoms, 36 k-points, 5 steps): 19 s on 4 vCPUs (Intel Xeon).", "r²SCAN+rVV10 relaxation (7 atoms, 147 k-points, 2 steps): 6 s on 16 vCPUs (Intel Xeon).", "r²SCAN+rVV10 single point with band energies, 6 runs (7 atoms, 36 k-points): from 8 s (bands at 6 k-points) to 14 s (bands at 49 k-points) on 4 vCPUs (Intel Xeon), summing to 62 s.", "Together these used 8.7 vCPU-minutes."]}}